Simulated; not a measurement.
{"formula": "Mg2AsN3", "space_group": "Cmc2_1", "property": "point defect", "of": {"defect": "interstitial As"}, "method": {"name": "r²SCAN supercell at one k-point, searched from several starting structures in PBEsol, corrected for its size, and set against HSE06's band edges", "program": "VASP 6.6.1, with our DFT code for the band edges and the permittivity, and pydefect 0.10.1 for the correction"}, "notes": ["Charges from +5 to −3 were calculated, in a supercell of 72 atoms whose images lie 9.9 Å apart. There, at one mean-value k-point, away from Γ, VASP relaxed 30 defect structures with PBEsol, and then, with r²SCAN, the best at each charge that the defect held. A relaxation stops, often at its first step in the second functional, once it is predicted to gain under 4 meV more in the first or 8 meV in the second, and that gain is counted. One that runs out of steps may have up to 50 meV left. The size correction (after Kumagai and Oba) uses a static permittivity of 7.6 to 10.5 by axis.", "The remaining notes are on the crystal's structure and ground state.", "The gap in r²SCAN is typically 20 to 30% too narrow, by our tests."], "caution": "Some of these results are doubtful; see the notes after them.", "values": {"host_band_gap_eV": 4.1, "stable_charges": [3, 1, -1], "further_charges_may_be_stable": true, "transition_levels": [{"charges": "+3/+1", "above_valence_band_eV": 1.7, "below_conduction_band_eV": 2.4}, {"charges": "+1/-1", "above_valence_band_eV": 2.57, "below_conduction_band_eV": 1.53}], "formation_energy_with_fermi_level_at_valence_band_top_eV": {"+5": 1.46, "+4": 1.35, "+3": 1.04, "+2": 2.77, "+1": 4.43, "0": 7.41, "-1": 9.58, "-2": 13.96}, "formation_energy_with_fermi_level_in_mid_gap_eV": 6.48, "growth_for_these_energies": {"chemical_potentials_from_elements_at_0_K_eV": {"As": -0.05}, "in_equilibrium_with": ["solid MgAs₄ from the Materials Project", "solid Mg₃AsN from the Materials Project"]}, "capture_of_a_carrier": {"charge_before": -1, "captures": "hole", "zero_phonon_line_eV": 2.17, "relaxation_energy_eV": 0.77, "mean_phonon_energy_meV": null, "huang_rhys_factor": null, "classical_barrier_to_nonradiative_capture_eV": null, "emission_peak_if_radiative_eV": 1.4, "emission_width_at_300_K_eV": 0.53}}, "structure": {"cell": {"a": 9.93, "b": 5.745, "c": 5.036}, "sites": [["Mg", "8b", 0.1661, 0.163, 0], ["As", "4a", 0, 0.3334, 0.5005], ["N", "4a", 0, 0.3675, 0.8674], ["N", "8b", 0.1494, 0.1884, 0.4138]], "relaxed_in": "r²SCAN", "starting_structure": "a calculated one, made by putting other elements into a structure from the Materials Project or the Crystallography Open Database and relaxing it with the learned potential PET-OMat"}, "ground_state": {"method": "r²SCAN", "program": "our DFT code", "energy_above_hull_meV_per_atom": 0, "magnetic_order": "none"}, "notes_on_the_results": {"notes": ["Aligned by the mean electrostatic potential, HSE06's valence-band top lies 0.63 eV below r²SCAN's, and its conduction-band bottom 0.19 eV above r²SCAN's, whose gap is 3.28 eV with the supercell's settings. Unless it is said below, a deep level stays put while those edges move, so its depth changes by that edge's shift.", "The level (+3/+1) takes more than one electron at once, but there the charge +2 lies 0.03 eV higher, so near that a negative U isn't shown. The level (+1/−1) takes more than one electron at once (negative U), and there the charge 0 lies 0.40 eV higher.", "At a charge of +3, it has 3 N at 1.93 Å, and one Mg atom has moved 0.9 Å away from it. At a charge of +1, it has 2 N at 1.91 to 1.99 Å and 1 Mg at 2.32 Å, and 2 Mg atoms have moved 0.7 to 0.9 Å away from it. At a charge of −1, it has 1 N at 1.79 Å, and one N atom has moved 1.4 Å away from it.", "At a charge of +5 it or the atoms near it can rearrange, but the best such structure that was found misses being stable by 0.43 eV where it comes nearest: it has 4 N at 1.80 to 1.87 Å, and one Mg atom has moved 1.1 Å away from it.", "By these energies the crystal can't form from N₂ at 1000 K and 1 bar (−1.03 eV for N), so the growth that needs the least of that gas is taken, whether or not it is the best. From its element at 0 K, whatever else that would form, it costs 0.05 eV less.", "At a charge of −1 the defect can capture a hole from the valence-band top, which frees 2.17 eV. The atoms then rearrange, by 27.6 amu^½ Å in mass-weighted distance, and give 0.77 eV to phonons, so the emission peaks at 1.40 eV. Of that relaxation, 0.20 eV is the correction for the cell's size, mostly for the ions' polarisation beyond it. The motion and its forces are only those within the cell. An atom moves by 1.5 Å or more, so that distance is too long if a like site lies nearer. By the forces that set off that motion, the phonons' mean energy is 45 meV, and so the Huang–Rhys factor is 17. That makes the band 0.44 eV wide at half its height in the cold, and 0.53 eV at 300 K. The two states' parabolas cross 0.63 eV up, which is the classical barrier to capture without light. Any error in HSE06's gap passes into these energies. This capture is at the level (0/−1), 2.17 eV above the valence-band top and 1.93 eV below the conduction-band bottom. That isn't among the levels above, since the state at a charge of 0 misses being stable by 0.40 eV where it comes nearest. In that state, with one unpaired electron and 52% of the atoms' spin on one As, it has 1 N at 1.89 Å and 1 Mg at 2.28 Å, and one Mg atom has moved 0.9 Å away from it. One pair of parabolas doesn't describe so long a move, so the phonons' energy, the Huang–Rhys factor and the barrier can't be trusted. In our tests in GaN, this method's emission peaks were 0.15 to 0.9 eV too low.", "With the Fermi level at the valence-band top, the formation energy is 18.80 eV at a charge of −3. By these runs that charge is never stable, and in a larger cell the defect may not keep it.", "The size correction reaches 6.5 eV, so the energy at a charge of +5, +4 and +3 is less sure. Each charge's spin was chosen at a k-point that splits degenerate levels, and in PBEsol unless another came close there, so a higher one may be the true one. Only its likeliest places were calculated, so a lower one may have been missed. Only the nearest neighbours are listed, so longer bonds may be left out. HSE06 often makes so wide a gap too narrow, by a few tenths of an eV or, in the widest, by over 2 eV, so levels may lie further from one edge or both than is given, and one just inside the true gap may be missed. The edges' error also passes into the formation energies of charged states, and of those with a shallow or localised carrier."], "on_the_method": {"known_error": "This sort of defect wasn't checked systematically, but donors' levels deeper than 0.1 eV were 0.4 eV from measured ones on average, and anion vacancies' 0.6 eV; formation energies were 0.5 eV off for Schottky and Frenkel pairs, nearly all in halides, and a like calculation of neutral oxygen vacancies was 0.8 eV off."}}, "run_times": {"this_property": ["Our DFT code, r²SCAN single point (12 atoms, 72 k-points): 6 s on 4 vCPUs (Intel Xeon 6975P-C).", "Our DFT code, HSE06 single point with band energies (12 atoms, 36 k-points, bands at 3 k-points): 38 s on 16 vCPUs (Intel Xeon).", "Our DFT code, r²SCAN single point with band energies (12 atoms, 126 k-points, bands at 4 k-points): 8 s on 4 vCPUs (AMD EPYC 9R14).", "Our DFT code, r²SCAN DFPT Γ-point phonons, permittivity and Born charges with their ground state (12 atoms, 72 k-points, further k-points of its own for the field's response): 28 s on 16 vCPUs (AMD EPYC).", "pydefect, finite-size charge corrections, 37 runs: 2 s each on 4 vCPUs (Intel Xeon), summing to 74 s.", "Its runs, timed or not, include those on the perfect crystal, and any on an element, but not those behind its hull of competing phases."]}}